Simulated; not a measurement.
{"formula": "YMgPd4Zn2", "space_group": "R-3m", "property": "orbital make-up of the electronic states", "method": {"name": "r²SCAN, with Löwdin's projections of the states", "program": "our DFT code", "known_error": "In our tests on 61 crystals, our DFT code and VASP agreed within 0.05 eV on a centre and 1 point on a share nine times in ten, but another choice of orbitals often changes a share by 10 to 60% of itself, and typically moves a centre by 0.1 eV, or by 0.3 for an early metal's d and 0.7 for a metal's p."}, "notes": ["Our DFT code projects the states on free atoms' orbitals, made orthogonal by Löwdin's method, and our own script averages over energy, so counts and shares are approximate.", "A shell's centre is the mean energy of the middle 80% of its filled states, over all its element's atoms, and its marks are the means around their 10% and 90% points. Its count includes its share of the bonds, so a formally empty shell has one too.", "In our tests against measurement (in arXiv:1505.05245 and arXiv:2007.11150), r²SCAN put the d states of Zn and Cd 1.6 to 3.2 eV too high.", "Energies are from the Fermi level, and states are counted down to −12 eV, or −17 for Y 4d and Zn 3d. A shell may have gaps between its marks, so its centre is a mean and needn't be a level. Weight in a distant band can pull a mark far out, and the centre too.", "Densities of states are of both spins, and are converged to about 5%, except beside narrow peaks and in dips. Those at the Fermi level are averaged over about 0.1 eV, so beside a steep edge they take in its tail.", "The d shell of Y is wide enough to take in part of the neighbours' states, so its weight in the filled states and at the Fermi level can be too high."], "caution": "Some of these results are doubtful; see the notes after them.", "values": {"filled_shells": {"Y 4d": {"electrons_per_atom": 2.1, "centre_eV": -2.86, "lower_mark_eV": -5.6, "upper_mark_eV": -0.3}, "Pd 4d": {"electrons_per_atom": 9.5, "centre_eV": -3.29, "lower_mark_eV": -4.7, "upper_mark_eV": -2.1}, "Zn 3d": {"electrons_per_atom": 10.0, "centre_eV": -7.34, "lower_mark_eV": -7.4, "upper_mark_eV": -7.0}}, "states_at_the_fermi_level_per_eV_per_atom": 0.42, "mean_states_per_eV_per_atom_in_ranges_from_the_fermi_level": {"−1.5 to 0 eV": 0.3, "−0.3 to 0 eV": 0.43, "0 to 0.3 eV": 0.43, "0 to 1.5 eV": 0.41}, "shares_at_the_fermi_level_percent": {"Pd 4d": 22, "Y 4d": 20, "the rest": 58}, "states_at_the_fermi_level_per_eV_per_atom_of_its_element": {"Y 4d": 0.66, "Pd 4d": 0.19, "Zn 3d": 0.007}}, "structure": {"cell": {"a": 4.419, "c": 23.219}, "sites": [["Y", "3a", 0, 0, 0], ["Mg", "3b", 0, 0, 0.5], ["Pd", "6c", 0, 0, 0.1262], ["Pd", "6c", 0, 0, 0.3899], ["Zn", "6c", 0, 0, 0.2441]], "relaxed_in": "r²SCAN", "starting_structure": "a calculated one from the Alexandria database"}, "ground_state": {"method": "r²SCAN", "program": "our DFT code", "energy_above_hull_meV_per_atom": 63, "magnetic_order": "none"}, "notes_on_the_results": {"notes": ["Within 1.5 eV of the Fermi level the density of states, per eV and atom and averaged over about 0.1 eV, is highest (0.46) at +1.30 eV. Within 1.5 eV of the Fermi level it is lowest (0.20) at −0.80 eV.", "The rest of the states lies in shells that aren't named, such as most elements' outer s, or in no orbital, as between the atoms. At the Fermi level it is so large that the named shells are a poor description. Most metals' empty p shells aren't projected on, so their neighbours' counts and shares take in part of that weight."]}, "run_times": {"this_property": ["Our DFT code, r²SCAN single point with density of states (8 atoms, 10×10×10 k-mesh, 17×17×17 k-mesh for the density of states): 26 s on 16 vCPUs (AMD EPYC)."]}}